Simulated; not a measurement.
{"formula": "ScTiFe4", "space_group": "F-43m", "property": "surface energy and work function", "of": {"face": "(1 0 0)", "terminations": ["Sc, with 2 Fe at 0.87 Å beneath it as cut", "2 Fe, with Ti at 0.87 Å beneath it as cut"]}, "method": {"name": "r²SCAN on a slab", "program": "dft", "known_error": "In our r²SCAN tests on four faces of Fe and Ni, work functions were 0.25 to 1.0 eV too low, and Fe's mean surface energy matched measurement; other magnets' are untested."}, "notes": ["The slab was started in the crystal's magnetic order, and no other was tried at the face.", "The surface stress is rough: in our test on one face of a metal, it went from 0.8 to 1.9 N/m with the mesh and the thickness.", "The moments are sizes, for each element's outermost atoms, however deep those lie. Each is within a sphere whose radius is about 0.4 of its atom's shortest bond, so a change in that bond at the face changes the value by that alone.", "The cut breaks 24.9 Sc–Fe (2.88 Å), 16.6 Fe–Fe (2.46 Å), 16.6 Ti–Fe (2.88 Å) and 8.3 Sc–Ti (3.01 Å) bonds per nm², for the two new faces together.", "The slab's two sides differ, so its energy and stress are their means, and any pair of numbers is in the order of the terminations.", "The slab is bare and stoichiometric. A learned potential (PET-OMat) chose its cut and starting positions, from which r²SCAN relaxed it, with its middle held. A reconstruction may have been missed, and no other thickness was tried.", "The remaining notes are on the crystal's structure and ground state.", "r²SCAN can give a metal moments that are too large, or that the real one lacks, and can choose the wrong order."], "values": {"mean_surface_energy_J_per_m2": 2.42, "work_function_eV": [3.17, 3.97], "mean_tensile_surface_stress_averaged_over_directions_N_per_m": 1.7, "outer_atoms_move_out_from_slab_middle_A": [{"Sc": -0.03}, {"Fe": -0.07}], "moment_within_spheres_of_topmost_atoms_μB": [{"Sc": 0.53, "Fe": 2.83, "Ti": 1.39}, {"Sc": 0.56, "Fe": 2.91, "Ti": 1.5}], "their_moment_within_spheres_in_the_crystal_μB": [{"Sc": 0.58, "Fe": 2.55, "Ti": 1.4}, {"Sc": 0.58, "Fe": 2.55, "Ti": 1.4}]}, "structure": {"cell": {"a": 6.947}, "sites": [["Sc", "4a", 0, 0, 0], ["Ti", "4c", 0.25, 0.25, 0.25], ["Fe", "16e", 0.6251, 0.6251, 0.6251]], "relaxed_in": "r²SCAN", "starting_structure": "a calculated one from the Alexandria database", "slab": {"atoms": 18, "thickness_A": 10.4, "surface_cell": {"a": 4.91, "b": 4.91, "gamma": 90.0}}}, "ground_state": {"method": "r²SCAN", "program": "dft", "energy_above_hull_meV_per_atom": 0, "magnetic_order": "ferrimagnetic"}, "notes_on_the_results": {"notes": ["Another cut of this face gives 2.42 J/m², as the mean of its two sides.", "Another cut of this face gives 2.43 J/m²."]}, "run_times": {"this_property": ["The learned potential PET-OMat, first guess at the structure, which DFT may not use (6 atoms): 12 s on 4 vCPUs (AMD EPYC).", "The learned potential PET-OMat, screening and relaxations of candidate slabs, 4 runs (at most 96 atoms): from 31 s (1 face) to 1.9 min (7 faces) on 16 vCPUs, summing to 3.7 min.", "r²SCAN relaxation in a fixed cell, 8 runs (spin-polarised, cell with vacuum): from 32 s (18 atoms, 64 k-points, 5 steps) to 8.7 min (60 atoms, 24 k-points, 5 steps) on 16 vCPUs, summing to 30 min.", "r²SCAN single point, 13 runs (spin-polarised): from 19 s (18 atoms, 121 k-points, cell with vacuum) to 7.5 min (36 atoms, 64 k-points, cell with vacuum) on 16 vCPUs, summing to 44 min.", "r²SCAN single point, 2 runs (6 atoms, spin-polarised): 3.3 min (2,057 k-points) and 3.5 min (2,299 k-points) on 4 vCPUs (Intel Xeon).", "Together these used 21 vCPU-hours.", "These runs were for 8 cuts of its faces together."]}}